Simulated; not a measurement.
{"formula": "Rb2KLiTe2", "space_group": "Ibam", "property": "refractive index and optical absorption", "method": {"name": "r²SCAN+rVV10 by independent particles, moved to HSE06's gap, without excitons, local fields, phonons or spin–orbit coupling", "program": "dft", "known_error": "In our tests on 54 crystals with direct gaps over 1.2 eV, it missed the refractive index measured below the gap by 3% on average, while Abbe numbers were about a quarter too high, and absorption near the edge was often only half the measured."}, "notes": ["If p, d or f levels of Te form a band edge, spin–orbit coupling mixes them, which can shrink the spread between polarisations.", "The onsets share the error of HSE06's gap. In our tests on 150 semiconductors to which it gave 1 to 4 eV, HSE06 missed the measured gap by 0.3 eV on average, and was up to about 1 eV too narrow in ionic ones.", "The remaining notes are on the crystal's structure and ground state.", "The gap in r²SCAN+rVV10 is typically 20 to 30% too narrow, by our tests.", "With spin–orbit coupling a gap in r²SCAN+rVV10 is usually too narrow, so it needn't be nearer the real one than the gap without."], "caution": "Some of these results are doubtful; see the notes after them.", "values": {"refractive_index_at_long_wavelengths": 2.02, "electronic_permittivity": 4.07, "refractive_index_at_589_nm": 2.15, "refractive_index_at_589_nm_by_polarisation": {"along a": 2.17, "along b": 2.15, "along c": 2.13}, "birefringence_at_long_wavelengths": 0.02, "birefringence_at_589_nm": 0.033, "abbe_number": 9.3, "onset_of_direct_absorption_at_1_per_μm_eV": 2.93, "onset_above_band_gap_eV": 0.08, "onset_of_direct_absorption_at_10_per_μm_eV": 3.72, "direct_absorption_at_589_nm_per_μm": 0, "efficiency_of_an_ideal_solar_cell_0.5_μm_thick_by_direct_absorption_percent": 5.3}, "structure": {"cell": {"a": 7.827, "b": 16.002, "c": 7.29}, "sites": [["Rb", "8j", 0.2307, 0.329, 0], ["K", "4a", 0, 0, 0.25], ["Li", "4b", 0.5, 0, 0.25], ["Te", "8j", 0.2083, 0.6037, 0]], "relaxed_in": "r²SCAN+rVV10", "starting_structure": "a calculated one from the Alexandria database"}, "ground_state": {"method": "r²SCAN+rVV10", "program": "dft", "energy_above_hull_meV_per_atom": 51, "magnetic_order": "none"}, "notes_on_the_results": {"notes": ["Every transition is moved up by 0.32 eV, which makes the least direct gap 2.88 eV, as in HSE06. The band gap in HSE06 is 2.85 eV, and without phonons nothing is absorbed between the two.", "The transition across r²SCAN+rVV10's least direct gap, at Γ, is allowed: its Kane energy 2|p|²/m is 1.95 eV, as a mean over polarisations (0.00 along a, 0.00 along b and 5.9 along c). Another strong transition lies only 0.08 eV higher, and isn't counted.", "Some polarisation reaches 1 per μm at 2.90 eV, and at 3.00 eV all of them do, a spread of 0.11 eV. By axis, it is first reached at 2.93 eV along a, 3.00 eV along b and 2.90 eV along c.", "Up to 10 eV, the mean ε₂, smoothed by 0.1 eV, has peaks of 6.9 at 4.5 eV and 7.2 at 5.8 eV.", "Sunlight (AM1.5G) offers 2.7 mA/cm² above the band gap of 2.85 eV, of which a film 500 nm thick on a mirror, with no reflection at its front, absorbs 2.3. With only the radiative loss of a perfect absorber with that gap, a film's efficiency would be 5.3%.", "Spin–orbit coupling, which is left out, narrows the least direct gap by 0.24 eV, and may move the onsets by as much. The Abbe number would be lower, with the edge so near to blue light."]}, "run_times": {"this_property": ["HSE06 single point with band energies (12 atoms, 32 k-points, bands at 3 k-points): 30 s on 16 vCPUs (Intel Xeon).", "r²SCAN+rVV10 single point with independent-particle optics (12 atoms, 36 k-points, 18-point k-mesh for the optics, 139 bands, k·p interpolation between the k-points): 77 s on 4 vCPUs (Intel Xeon).", "r²SCAN+rVV10 single point with independent-particle optics (12 atoms, 36 k-points, 1 k-point for the optics, 31 empty bands): 49 s on 4 vCPUs (Intel Xeon).", "Together these used 16 vCPU-minutes."]}}